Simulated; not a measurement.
{"conductor": "Cu (fcc)", "boundary": "Σ9 (111)/(-1-15)[1-10] asymmetric tilt boundary", "disorientation_deg": 38.9, "guest": "C", "series": ["The resistance that guests add to the Σ9 (111)/(-1-15)[1-10] asymmetric tilt boundary of Cu (fcc)", "The resistance that C adds to conductors' grain boundaries"], "method": "Landauer transmission at zero bias between two semi-infinite perfect crystals, from plane-wave PAW DFT in our DFT code, in r²SCAN, PBEsol and LAK (the meta-GGA of Lebeda, Aschebrock and Kümmel), all on one structure. The junction's potential comes from a slab of 159 atoms, with about 15 Å or more of each crystal, k-points that span 38 Å or more, a Gaussian smearing of 0.1 eV and no search for lower electronic states. Each crystal's potential comes from a bulk run of its own. The plane waves fade out smoothly around 450 eV in r²SCAN, 390 eV in PBEsol and 570 eV in LAK. The conductance per area, G, is averaged over the electrons' energies at 300 K, with the atoms at rest, and is summed over 818 inequivalent k-points in r²SCAN, which the program refined. With G₁ and G₂ the perfect crystals' ballistic conductances, the specific resistance is 1/G − (1/G₁ + 1/G₂)/2, a formula that takes the arriving electrons' directions to be randomised. 1 fΩ m² is 10⁻¹⁵ Ω m². Those sizes and methods are of the cell with 3.01 guests per nm². The clean boundary has the same cutoffs, in its own repeat.", "structure_found_by": "The clean boundary is flat, ordered and at 0 K. 11,649 trials on interatomic potentials, ranked by the learned potential PET-MAD, proposed its forms. r²SCAN relaxed the best in a periodic bicrystal, whose boundaries are about 13 Å apart, and this is the lowest that ended soundly, or the simplest that ties with it. It was then set between two perfect crystals at r²SCAN's lattice, which were held at the offset of that bicrystal's grains, and r²SCAN relaxed the 25 Å between them again, in a slab with about 7 Å or more of each. At 1.0 guests per nm², a learned potential proposed the guest's sites, r²SCAN relaxed 7 of them, and the lowest sound one was taken. Each denser cell starts from that site in a smaller repeat, with no new search, so it needn't be the lowest form at its coverage, and whether it would form wasn't calculated. Every cell was relaxed as a bicrystal with guests at one of its two boundaries, whose grains could part and slide, and then between perfect crystals as the clean one was. The guests are an ordered array, and not a random one. The dilute guest had no moment over 0.1 μB, so no cell has spin.", "tests": "On 15 ordered grain boundaries in 11 conductors, 25 Å of each crystal in the slab changed the resistance by at most 0.5%. Relaxing a region about 10 Å thicker around each of those boundaries changed its resistance by at most 2%. As a second code, SIESTA with TBtrans repeated 200 of our smaller ordered boundaries in PBEsol, on the same structures and by the same formula. Of those, 95 had a guest, and 183 were drawn at random. It gave no result on 2 more. Our DFT code's whole resistance differed from SIESTA's by a median 1.3%, and by at most 20%. In seven null tests, in which the guest was the host's own atom in a shaken supercell, the resistance came within 1.5% of the clean boundary's, and our margin for a real change is twice that. Without the refined run, what the guests add in the main method moved by a median 0.2% of the clean boundary's resistance, and by at most 3%, in 51 cells of 19 cases. A null test at copper's coherent twin was then 3.6% off, so without that run the margin is 7% at a boundary that reflects under a tenth.", "lab_check": "We found no usable measurement of what a known amount of an impurity adds to a boundary's resistance. On elemental metals' clean boundaries this method missed its lab check, as in earlier studies, since real polycrystals resisted up to several times as much.", "doubts": ["Some of these results are doubtful; see the notes after them."], "the_dilute_site": {"about": "In r²SCAN, PBEsol and RPBE, on r²SCAN's structures, scaled to each method's lattice, at a fixed length and at 0 K. A negative energy favours the boundary over the guest's lowest site in the bulk. In 20 tests, twice the area moved such an energy by about 0.04 eV on average (3 to 6% of the mean size), and by 0.2 eV at most. The lab check above isn't of these energies.", "sort": "an added atom", "distance_from_the_boundary's_plane_A": 0.17, "segregation_energy_eV": {"r²SCAN": -0.67, "PBEsol": -0.71, "RPBE": -0.48}}, "by_coverage": [{"guests_per_nm2": 1.0, "guests'_spacing_along_their_rows_and_between_those_A": [7.6, 13.2], "doubts": ["Some of these results are doubtful; see the notes after them."], "results": {"r²SCAN": {"specific_resistance_fOhm_m2": 0.237, "conductance_per_fOhm_m2": 0.8864, "perfect_crystal's_ballistic_conductance_per_fOhm_m2": {"lower grain": 1.12, "upper grain": 1.13}, "percent_of_channels_reflected": {"lower grain": 20.6, "upper grain": 21.5}, "percent_that_must_reflect_for_want_of_a_channel_at_the_same_wavevector_of_this_cell": {"lower grain": 4.0, "upper grain": 5.0}, "program's_estimate_of_the_k_sum's_error_in_the_conductance_percent": 0.5}, "PBEsol": {"specific_resistance_fOhm_m2": 0.235, "conductance_per_fOhm_m2": 0.8887, "perfect_crystal's_ballistic_conductance_per_fOhm_m2": {"lower grain": 1.12, "upper grain": 1.13}, "percent_of_channels_reflected": {"lower grain": 20.3, "upper grain": 21.5}, "percent_that_must_reflect_for_want_of_a_channel_at_the_same_wavevector_of_this_cell": {"lower grain": 4.0, "upper grain": 5.0}, "program's_estimate_of_the_k_sum's_error_in_the_conductance_percent": 0.4}, "LAK": {"specific_resistance_fOhm_m2": 0.244, "conductance_per_fOhm_m2": 0.8803, "perfect_crystal's_ballistic_conductance_per_fOhm_m2": {"lower grain": 1.12, "upper grain": 1.13}, "percent_of_channels_reflected": {"lower grain": 21.1, "upper grain": 21.8}, "percent_that_must_reflect_for_want_of_a_channel_at_the_same_wavevector_of_this_cell": {"lower grain": 4.0, "upper grain": 5.0}, "program's_estimate_of_the_k_sum's_error_in_the_conductance_percent": 0.4}}, "clean_boundary's_specific_resistance_fOhm_m2": {"r²SCAN": 0.143, "PBEsol": 0.144, "LAK": 0.146}, "added_resistance_fOhm_m2": {"r²SCAN": 0.095, "PBEsol": 0.092, "LAK": 0.098}, "added_as_percent_of_the_clean": {"r²SCAN": 66, "PBEsol": 64, "LAK": 67}, "agreement": "All 3 methods with a value have it raise the resistance, by 64% to 67%.", "in_r²SCAN": {"guest's_neighbours_within_1.25_times_its_shortest_bonds_A": {"Cu": [2.0, 2.0, 2.0, 2.0, 2.02, 2.02, 2.16, 2.49]}, "widening_over_the_clean_boundary_A": 0.08, "grains'_slide_from_the_start_A": 0.13, "largest_change_in_a_distance_under_3.5_A_from_the_start_A": 0.15, "guest's_Bader_charge_e": -1.04}, "notes_on_the_results": {"doubts": ["In r²SCAN and PBEsol and LAK this cell or the clean one lacks the second, refined self-consistent run, so their difference is less sure."]}}, {"guests_per_nm2": 3.01, "guests'_spacing_along_their_rows_and_between_those_A": [2.5, 13.1], "doubts": ["Some of these results are doubtful; see the notes after them."], "results": {"r²SCAN": {"specific_resistance_fOhm_m2": 0.374, "conductance_per_fOhm_m2": 0.7908, "perfect_crystal's_ballistic_conductance_per_fOhm_m2": {"lower grain": 1.12, "upper grain": 1.13}, "percent_of_channels_reflected": {"lower grain": 29.1, "upper grain": 30.0}, "percent_that_must_reflect_for_want_of_a_channel_at_the_same_wavevector_of_this_cell": {"lower grain": 4.0, "upper grain": 6.0}, "program's_estimate_of_the_k_sum's_error_in_the_conductance_percent": 0.3}, "PBEsol": {"specific_resistance_fOhm_m2": 0.371, "conductance_per_fOhm_m2": 0.793, "perfect_crystal's_ballistic_conductance_per_fOhm_m2": {"lower grain": 1.11, "upper grain": 1.13}, "percent_of_channels_reflected": {"lower grain": 28.8, "upper grain": 30.0}, "percent_that_must_reflect_for_want_of_a_channel_at_the_same_wavevector_of_this_cell": {"lower grain": 4.0, "upper grain": 6.0}, "program's_estimate_of_the_k_sum's_error_in_the_conductance_percent": 0.3}, "LAK": {"specific_resistance_fOhm_m2": 0.386, "conductance_per_fOhm_m2": 0.7823, "perfect_crystal's_ballistic_conductance_per_fOhm_m2": {"lower grain": 1.11, "upper grain": 1.13}, "percent_of_channels_reflected": {"lower grain": 29.8, "upper grain": 30.6}, "percent_that_must_reflect_for_want_of_a_channel_at_the_same_wavevector_of_this_cell": {"lower grain": 4.0, "upper grain": 6.0}, "program's_estimate_of_the_k_sum's_error_in_the_conductance_percent": 0.3}}, "clean_boundary's_specific_resistance_fOhm_m2": {"r²SCAN": 0.143, "PBEsol": 0.144, "LAK": 0.146}, "added_resistance_fOhm_m2": {"r²SCAN": 0.231, "PBEsol": 0.227, "LAK": 0.24}, "added_as_percent_of_the_clean": {"r²SCAN": 162, "PBEsol": 158, "LAK": 165}, "agreement": "All 3 methods with a value have it raise the resistance, by 158% to 165%.", "in_r²SCAN": {"guest's_neighbours_within_1.25_times_its_shortest_bonds_A": {"Cu": [2.02, 2.02, 2.05, 2.06, 2.06, 2.08, 2.08]}, "widening_over_the_clean_boundary_A": 0.18, "grains'_slide_from_the_start_A": 0.33, "largest_change_in_a_distance_under_3.5_A_from_the_start_A": 0.42, "guest's_Bader_charge_e": -0.93}, "notes_on_the_results": {"doubts": ["In r²SCAN and PBEsol and LAK this cell or the clean one lacks the second, refined self-consistent run, so their difference is less sure."]}}], "the_boundary": {"about": "In r²SCAN, for the clean boundary in the periodic bicrystal. A bond joins atoms within 3.05 Å. An atom is disturbed if its neighbours lie, as a root mean square, over a tenth of the shortest bond from their places in either grain. The grains are distorted even in their middles, so the bicrystal's two boundaries interact. ", "lattice_constants_A": [3.576, 3.576, 3.576], "energy_J_m2": 0.731, "excess_volume_A3_per_A2": 0.14, "repeat's_area_A2": 33.2, "the_boundary's_plane_is": "no mirror or glide plane", "disturbed_atoms_per_nm2": 48.2, "net_bonds_missing_per_nm2": 6.0, "shortest_distances_A": {"bicrystal": {"Cu–Cu": 2.4}, "bulk": {"Cu–Cu": 2.53}}}, "structure_at_3.01_guests_per_nm2": {"guest's_place_among_the_atoms_between_counted_from_0": 36, "repeat_in_the_plane_A": [[2.5284, 0.0, 0.0], [0.0, 13.1378, 0.0]], "lower_crystal": {"fills_the_heights_below_A": -0.342, "vectors_A": [[-2.5284, 0.0, 0.0], [1.2642, -2.1896, 0.0], [1.2642, -0.7299, 2.0644]], "atoms_A": [["Cu", 0.635, 12.752, 6.884]]}, "atoms_between_A": [["Cu", 1.899, 1.806, 0.678], ["Cu", 0.635, 12.749, 0.68], ["Cu", 1.899, 10.555, 0.687], ["Cu", 0.635, 8.365, 0.689], ["Cu", 1.899, 6.177, 0.696], ["Cu", 0.635, 3.995, 0.691], ["Cu", 0.635, 1.084, 2.727], ["Cu", 1.899, 12.02, 2.738], ["Cu", 0.635, 9.825, 2.753], ["Cu", 1.899, 7.64, 2.757], ["Cu", 0.635, 5.451, 2.774], ["Cu", 1.899, 3.272, 2.752], ["Cu", 1.899, 0.355, 4.765], ["Cu", 0.635, 11.279, 4.801], ["Cu", 1.899, 9.092, 4.828], ["Cu", 0.635, 6.914, 4.824], ["Cu", 1.899, 4.716, 4.856], ["Cu", 0.635, 2.546, 4.803], ["Cu", 0.635, 12.758, 6.79], ["Cu", 1.899, 1.824, 6.837], ["Cu", 1.899, 10.543, 6.888], ["Cu", 0.635, 8.378, 6.913], ["Cu", 1.9, 6.191, 6.875], ["Cu", 0.635, 3.969, 6.958], ["Cu", 1.9, 12.058, 8.82], ["Cu", 0.635, 1.094, 8.822], ["Cu", 0.635, 5.475, 8.901], ["Cu", 1.899, 7.675, 8.972], ["Cu", 0.635, 9.829, 9.043], ["Cu", 1.899, 3.194, 9.128], ["Cu", 0.636, 11.463, 10.841], ["Cu", 1.9, 0.643, 10.865], ["Cu", 1.9, 4.84, 10.898], ["Cu", 0.635, 7.042, 11.008], ["Cu", 1.9, 9.27, 11.319], ["Cu", 0.635, 2.818, 11.67], ["C", 0.635, 12.944, 12.258], ["Cu", 0.635, 5.253, 12.905], ["Cu", 1.9, 11.441, 12.951], ["Cu", 1.9, 7.476, 13.116], ["Cu", 1.899, 0.963, 13.326], ["Cu", 0.635, 9.545, 13.847], ["Cu", 1.9, 3.359, 13.954], ["Cu", 0.636, 12.381, 14.847], ["Cu", 1.9, 5.757, 14.922], ["Cu", 0.635, 1.669, 15.415], ["Cu", 1.9, 8.135, 15.495], ["Cu", 1.9, 10.567, 15.971], ["Cu", 0.635, 4.02, 16.14], ["Cu", 1.9, 13.074, 16.837], ["Cu", 0.635, 6.484, 16.918], ["Cu", 1.9, 2.338, 17.518], ["Cu", 0.636, 8.936, 17.508], ["Cu", 0.635, 11.332, 18.12], ["Cu", 1.9, 4.76, 18.216], ["Cu", 1.9, 7.232, 18.923], ["Cu", 0.635, 0.635, 18.89], ["Cu", 1.9, 9.66, 19.568], ["Cu", 0.635, 3.067, 19.584], ["Cu", 1.9, 12.067, 20.227], ["Cu", 0.635, 5.511, 20.268], ["Cu", 1.9, 1.367, 20.947], ["Cu", 0.635, 7.958, 20.963], ["Cu", 1.9, 3.806, 21.639], ["Cu", 0.635, 10.383, 21.633], ["Cu", 1.9, 6.246, 22.327], ["Cu", 0.635, 12.805, 22.309], ["Cu", 1.9, 8.681, 23.015], ["Cu", 0.635, 2.102, 23.009], ["Cu", 1.9, 11.112, 23.695], ["Cu", 0.635, 4.541, 23.695], ["Cu", 1.9, 0.403, 24.381], ["Cu", 0.635, 6.976, 24.388]], "upper_crystal": {"fills_the_heights_above_A": 24.725, "vectors_A": [[2.5284, 0.0, 0.0], [1.2642, 6.5689, 0.0], [0.0, 2.4329, 0.6881]], "atoms_A": [["Cu", 1.9, 4.786, 18.188]]}}, "notes_on_the_results": {"doubts": ["A lower candidate was set aside, since its grains had distorted to their middles or its relaxation hadn't ended."]}, "run_times": ["r²SCAN relaxation between two leads, in our DFT code (110 atoms): 19 s on one H200.", "r²SCAN relaxation of a bicrystal and its third vector, in our DFT code (217 atoms): 22 s on one H100.", "r²SCAN relaxation of a bicrystal and its third vector, in our DFT code (216 atoms): 43 s on 32 vCPUs (AMD EPYC).", "r²SCAN relaxation between two leads, in our DFT code, 2 runs (111 to 331 atoms): 22 to 45 s each on one H100.", "r²SCAN transmission in our DFT code, 3 runs (158 to 475 atoms): 115 to 640 s each on one H100.", "PBEsol transmission in our DFT code, 3 runs (158 to 475 atoms): 123 to 656 s each on one H100.", "LAK transmission in our DFT code, 3 runs (158 to 475 atoms): 155 to 1,258 s each on one H100.", "r²SCAN relaxation of a bicrystal and its third vector, in our DFT code, 2 runs (72 to 73 atoms): 71 to 232 s each on 16 vCPUs (Intel Xeon)."]}